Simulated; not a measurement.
{"formula": "KZn4(BO3)3", "space_group": "P2/c", "property": "relaxed structure and ground state", "method": {"name": "MS2", "program": "VASP 6.6.1", "in_general": "The crystal is relaxed with density functional theory in VASP, a plane-wave PAW code, using MS2, a meta-GGA functional, with spin. DFT starts from a learned potential's guess (PET-MAD or PET-OMat) where that lies near the starting structure, and from the starting structure too where the guess goes far. A few collinear magnetic orders are tried wherever a moment survives, and the relaxation keeps the starting symmetry unless such an order lowers it. All this is at 0 K, for perfectly ordered crystals, without zero-point energy, spin–orbit coupling, a Hubbard U or long-range dispersion forces. VASP gives the energies, forces and stresses, and our own optimiser moves the atoms and the cell, with the stress corrected for the finite cutoff. In our tests, runs on one structure settled in states up to 0.17 eV per atom apart, and volumes were up to 8% too small."}, "values": {"volume_Å3_per_atom": 12.65, "density_g_per_cm3": 3.68, "formation_energy_eV_per_atom": -1.947, "band_gap_eV": 3.11, "least_direct_gap_eV": 3.11, "magnetic_order": "none"}, "structure": {"cell": {"a": 6.897, "b": 4.984, "c": 12.535, "beta": 93.38}, "sites": [["K", "2e", 0, 0.2039, 0.25], ["Zn", "4g", 0.2076, 0.3398, 0.559], ["Zn", "4g", 0.4874, 0.1461, 0.1229], ["B", "2f", 0.5, 0.6492, 0.25], ["B", "4g", 0.1847, 0.146, 0.9507], ["O", "2f", 0.5, 0.3727, 0.25], ["O", "4g", 0.0357, 0.2422, 0.8883], ["O", "4g", 0.258, 0.1123, 0.4332], ["O", "4g", 0.271, 0.2897, 0.0355], ["O", "4g", 0.4099, 0.2135, 0.6663]], "relaxed_in": "MS2", "starting_structure": "a measured one from the Crystallography Open Database", "before_relaxation": {"space_group": "P2/c", "cell": {"a": 6.882, "b": 4.994, "c": 12.575, "beta": 92.95}, "sites": [["K", "2e", 0, 0.2044, 0.25], ["Zn", "4g", 0.2083, 0.3351, 0.5602], ["Zn", "4g", 0.4894, 0.1532, 0.1239], ["B", "2f", 0.5, 0.6592, 0.25], ["B", "4g", 0.1901, 0.1554, 0.9513], ["O", "2f", 0.5, 0.3815, 0.25], ["O", "4g", 0.0417, 0.2567, 0.8897], ["O", "4g", 0.2575, 0.1056, 0.4347], ["O", "4g", 0.2755, 0.2961, 0.035], ["O", "4g", 0.4067, 0.204, 0.668]]}}, "measured": ["Measured at an unlisted temperature: a = 6.882 Å, b = 4.994 Å, c = 12.575 Å and β = 92.95° (Chen et al., Solid State Sciences, 2004; COD 1510922). The relaxed volume is 0.3% smaller. In the measured cell, the relaxed fractional coordinates put every atom within 0.09 Å of its measured place."], "notes_on_the_results": {"notes": ["Relaxed KZn₄(BO₃)₃: space group P2/c, 34 atoms in the primitive cell, 12.65 Å³ per atom, 3.68 g/cm³", "Neighbours: K has 10 O (4 at 2.82 to 2.86 and 6 at 3.26 to 3.55 Å) [2 more O at 3.71 Å]. Zn1 and Zn2 have 4 O at 1.90 to 1.99 Å [ZnO₄ tetrahedron, angles 102 to 121°]. B1 and B2 have 3 O at 1.34 to 1.41 Å. O1 has 1 B at 1.38 Å, 2 Zn at 1.95 Å and 2 K at 3.55 Å. O2 has 1 B at 1.34 Å, 1 Zn at 1.90 Å (B–O–Zn 123°) and 2 K at 2.82 and 3.26 Å. O3 has 1 B at 1.41 Å, 2 Zn at 1.94 and 1.99 Å and 1 K at 2.86 Å. O4 has 1 B at 1.39 Å, 2 Zn at 1.92 and 1.94 Å and 1 K at 3.39 Å. O5 has 1 B at 1.37 Å and 2 Zn at 1.96 and 1.98 Å. The shortest Zn–Zn distance is 3.17 Å, K–B 3.26 Å and K–Zn 3.65 Å.", "Formation energy: −1.947 eV per atom, from bcc K (space group Im-3m), hcp Zn (space group P6_3/mmc), α-rhombohedral B (space group R-3m) and O₂ molecules.", "Magnetism: no moments survive from a start with parallel spins.", "Band gap (MS2): 3.11 eV, direct, at Γ."]}, "run_times": {"this_calculation": ["The learned potential PET-MAD, first guess at the structure, which DFT may not use (34 atoms): 19 s on 4 vCPUs (Intel Xeon).", "VASP, MS2 single point, 2 runs (34 atoms): 5.0 min (12 k-points, spin-polarised, light settings) and 9.4 min (50 k-points) on 16 vCPUs.", "The learned potential PET-OMat, finite-difference Hessian to precondition DFT's relaxation (34 atoms): 15 s on 4 vCPUs (Intel Xeon).", "VASP, MS2 relaxation (34 atoms, 12 k-points, 9 steps): 36 min on 16 vCPUs (AMD EPYC).", "VASP, MS2 single point with band energies (34 atoms, 24 k-points, bands at 87 k-points): 37 min on 16 vCPUs (AMD EPYC).", "Together these used 23 vCPU-hours."]}}